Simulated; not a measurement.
{"formula": "La3PtIn3Ge2", "space_group": "P-62m", "property": "relaxed structure and formation energy", "method": {"name": "r²SCAN", "program": "dft", "known_error": "On alloys and other crystals with few anions or none in our tests, it missed measured formation enthalpies by 0.05 eV per atom and volumes by 1.5% on average. Its competing phases and elements may have used any of our builds. Put on one zero, their energies agreed within 0.13 meV per atom in nine of ten, but about one magnetic run in fifty ended in another state."}, "notes": ["A learned potential took the relaxation's first steps, and DFT finished it. No distortion of lower symmetry was looked for, except any that an order of spins or orbitals brings, so the crystal may be unstable against one.", "The values with spin–orbit coupling rest on a further run, with no atom moved. All the others leave it out.", "The hull is built from a list of measured and predicted phases of these elements, in the same method. Most of those were relaxed by a learned potential and then loosely by DFT, which in a few left the potential's cell as it was.", "In our tests the cohesive energies of 22 transition metals missed by 0.4 eV per atom on average, and a compound carries its elements' errors in proportion.", "The states at the Fermi level are averaged over about 0.1 eV.", "The formation energy is relative to double hcp La, fcc Pt, tetragonal In and diamond Ge.", "Our list of phases has no other structure of this formula, so none was compared."], "structure": {"cell": {"a": 7.587, "c": 4.502}, "sites": [["La", "3f", 0.4079, 0, 0], ["Pt", "1a", 0, 0, 0], ["In", "3g", 0.7634, 0, 0.5], ["Ge", "2d", "1/3", "2/3", 0.5]], "relaxed_in": "r²SCAN", "before_relaxation": {"source": "a calculated one from the Alexandria database", "space_group": "P-62m", "cell": {"a": 7.618, "c": 4.508}, "sites": [["La", "3f", 0.4075, 0, 0], ["Pt", "1a", 0, 0, 0], ["In", "3g", 0.7613, 0, 0.5], ["Ge", "2d", "1/3", "2/3", 0.5]]}}, "values": {"formation_energy_eV_per_atom": -0.895, "energy_above_hull_meV_per_atom": 0, "cohesive_energy_eV_per_atom": 4.5, "band_gap_eV": 0.0, "states_at_fermi_level_per_eV_per_atom": 0.46, "unenhanced_sommerfeld_coefficient_mJ_per_K2_per_mol_of_atoms": 1.08, "density_g_per_cm3": 8.15, "volume_Å3_per_atom": 24.94, "magnetic_order": "none", "formation_energy_with_spin_orbit_eV_per_atom": -0.893, "band_gap_with_spin_orbit_eV": 0.0, "states_at_fermi_level_with_spin_orbit_per_eV_per_atom": 0.47, "dimensions_of_bonding": 3, "is_polar": false, "nearest_neighbours_Å": {"Pt–In": 2.88, "In–Ge": 2.96, "La–Pt": 3.09}, "neighbours": {"La": "1 Pt at 3.09 Å, 4 Ge at 3.22 Å, 6 In at 3.51 Å and 4 La at 3.98 Å", "Pt": "6 In at 2.88 Å and 3 La at 3.09 Å", "In": "2 Pt at 2.88 Å, 2 Ge at 2.96 Å, 2 In at 3.11 Å and 6 La at 3.51 Å", "Ge": "3 In at 2.96 Å and 6 La at 3.22 Å"}, "lowest_mixture_of_other_formulas": [{"formula": "La7Pt5In6Ge3", "space_group": "P-6", "share_of_atoms": 0.35, "formation_energy_eV_per_atom": -1.038, "structure_is_by_analogy": true}, {"formula": "La2InGe2", "space_group": "P4/mbm", "share_of_atoms": 0.292, "formation_energy_eV_per_atom": -0.868, "structure_is_from": "the Materials Project"}, {"formula": "LaIn3", "space_group": "P6_3/mmc", "share_of_atoms": 0.233, "formation_energy_eV_per_atom": -0.598, "structure_is_by_analogy": true}, {"formula": "La3Pt2Ge4", "space_group": "C2/m", "share_of_atoms": 0.125, "formation_energy_eV_per_atom": -1.111, "structure_is_by_analogy": true}], "energy_above_that_mixture_meV_per_atom": 0}, "notes_on_the_results": {"notes": ["No lower state came from starting with parallel spins."]}, "run_times": {"relaxation_and_ground_state": ["The learned potential PET-MAD, first guess at the structure, which DFT may not use (9 atoms): 13 s on 4 vCPUs (AMD EPYC).", "r²SCAN single point, 5 runs (9 atoms): from 6 s (200 k-points, light settings) to 24 s (200 k-points, spin-polarised, light settings) on 4 vCPUs (AMD EPYC), summing to 73 s.", "r²SCAN relaxation (9 atoms, 225 k-points, 4 steps): 21 s on 4 vCPUs (AMD EPYC).", "r²SCAN single point with band energies (9 atoms, 243 k-points, bands at 116 k-points): 13 s on 16 vCPUs (AMD EPYC).", "r²SCAN single point with density of states (9 atoms, 112 k-points, 896-point k-mesh for the density of states): 23 s on 4 vCPUs (AMD EPYC).", "r²SCAN+SOC single point with density of states (9 atoms, 112 k-points, 896-point k-mesh for the density of states): 29 s on 16 vCPUs (AMD EPYC).", "Together these used 20 vCPU-minutes."]}}